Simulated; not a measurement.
{"formula": "K2PdCl4F2", "space_group": "I4/mmm", "property": "effective masses", "method": {"name": "r²SCAN without spin–orbit coupling or phonons, as the bare bands' conductivity masses, averaged over each edge's carriers at 300 K", "program": "The DFT code and BoltzTraP2 26.3.1", "known_error": "In our tests against HSE06 with spin–orbit coupling, r²SCAN's mean masses were 8% off for the electrons of 12 semiconductors and 13% off for the holes of nine, which were mostly too light."}, "notes": ["A carrier's mass is the harmonic mean over directions.", "The distance to the next band is the least at one k-point, among the states within 0.1 eV of the edge.", "Values are capped at 50 mₑ. A heavier mass is only rough, and the interpolation's noise can make it far too light.", "Coordinates of k are in the reciprocal axes of the conventional cell.", "The remaining notes are on the crystal's structure and ground state.", "In our tests on compounds of Rh, Ir, Pd, Pt or Au with oxygen or a halogen, the gap in r²SCAN was typically 30 to 50% narrower than HSE06's, which may itself be too wide."], "values": {"electron_mass_mₑ": 0.92, "electron_masses_by_direction_mₑ": {"in the ab plane": 0.64, "along c": 8.8}, "electron_density_of_states_mass_mₑ": 2.0, "effective_density_of_conduction_states_at_300_K_per_cm3": 7e+19, "conduction_bottom_at": "zone-boundary point k = (0.5, 0.5, 0)", "distance_to_the_next_conduction_band_eV": 0.89, "hole_mass_mₑ": 1.4, "hole_masses_by_direction_mₑ": {"in the ab plane": 0.94, "along c": "over 50"}, "hole_density_of_states_mass_mₑ": 2.8, "effective_density_of_valence_states_at_300_K_per_cm3": 1.2e+20, "valence_top_at": "Γ", "distance_to_the_next_valence_band_eV": 0.26}, "structure": {"cell": {"a": 6.748, "c": 9.105}, "sites": [["K", "4d", 0, 0.5, 0.25], ["Pd", "2a", 0, 0, 0], ["Cl", "8h", 0.2425, 0.2425, 0], ["F", "4e", 0, 0, 0.2127]], "relaxed_in": "r²SCAN", "starting_structure": "a calculated one from the Alexandria database"}, "ground_state": {"method": "r²SCAN", "program": "dft", "energy_above_hull_meV_per_atom": 38, "magnetic_order": "none"}, "notes_on_the_results": {"notes": ["Holes, whose edge lies at Γ: 0.94 mₑ in the ab plane and 69 along c, with a harmonic mean of 1.41. Their density-of-states mass, with all bands and valleys, is 2.85 mₑ. At the edge's own wavevector, the next band lies 0.55 eV lower. Among the states within 0.1 eV of the edge, that vertical distance falls to about 0.26 eV."]}, "run_times": {"this_property": ["r²SCAN single point with band energies (9 atoms, 75 k-points, bands at 40 k-points): 11 s on 4 vCPUs (Intel Xeon).", "r²SCAN single point with band energies, 4 runs (9 atoms, 75 k-points): from 7 s (bands at 193 k-points) to 14 s (bands at 251 k-points) on 16 vCPUs (Intel Xeon), summing to 44 s.", "BoltzTraP2, band interpolation and Boltzmann transport (9 atoms, 4 bands, 444 irreducible k-points): 6 s on 4 vCPUs (Intel Xeon).", "Together these used 13 vCPU-minutes."]}}